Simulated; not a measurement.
{"formula": "TiNiSn", "space_group": "F-43m", "property": "spin–orbit splittings at the band edges", "method": {"name": "r²SCAN with spin–orbit coupling", "program": "dft", "known_error": "In our tests on 11 semiconductors with no atom heavier than tellurium, r²SCAN's split-off energies were typically 5% under the measured ones (in Carrier and Wei, arXiv:cond-mat/0403409), while its gaps are usually too narrow, and its spin splittings have had only one test against measurement (Sakano et al., arXiv:1205.3005)."}, "notes": ["The bands, and so the gap, were made self-consistent with spin–orbit coupling, with no atom moved.", "Coordinates of k are in the reciprocal axes of the conventional cell.", "The remaining notes are on the crystal's structure and ground state.", "In an intermetallic compound, boride, carbide or silicide of a transition metal, the gap in r²SCAN can be too wide as well as too narrow."], "caution": "The crystal's structure or ground state is in some doubt; see the notes after the results.", "structure": {"cell": {"a": 5.905}, "sites": [["Ti", "4a", 0, 0, 0], ["Ni", "4c", 0.25, 0.25, 0.25], ["Sn", "4b", 0.5, 0.5, 0.5]], "relaxed_in": "r²SCAN", "starting_structure": "a calculated one from the Materials Project"}, "values": {"r²SCAN_gap_without_the_coupling_eV": 0.54, "r²SCAN_gap_with_the_coupling_eV": 0.54, "valence_top_at": "Γ", "conduction_bottom_at": "near k = (1, 0.01, 0.01)", "valence_split_off_energy_eV": 0.027, "valence_spin_splitting_meV": 0, "conduction_spin_splitting_meV": 4, "conduction_spin_splitting_coefficient_α_eV_Å": 0.17}, "ground_state": {"method": "r²SCAN", "program": "dft", "energy_above_hull_meV_per_atom": 0, "magnetic_order": "none"}, "notes_on_the_results": {"notes": ["Without the coupling, the valence edge at Γ is a threefold level. With it, the edge there is fourfold, counting spins, and a twofold level lies 27 meV lower, which is the split-off energy.", "Without the coupling, the conduction edge isn't a threefold level that lies clear of the other bands, so it gets no split-off energy.", "Spins at the valence edge: the band's two branches lie within 1 meV of each other. At Γ the level is fourfold, or nearly, so no one Rashba coefficient describes it.", "Spins at the conduction edge: the band's two branches lie 4.1 meV apart. The edge lies 0.012 Å⁻¹ from X, where time reversal makes them meet, and 1.1 meV lower than the band there. Near X they part by 2αk, with a linear coefficient α of 0.17 eV Å across [1 0 0] and next to nothing along it. The spins turn the opposite way to k as k goes round the point, in Dresselhaus's pattern. Their component along any one axis makes up at most 50% of their squared length, with each direction of k weighted by its splitting squared. The points that are equivalent to it, or nearly, have other axes, and over them all the share is 33%.", "The remaining notes are on the crystal's structure and ground state.", "Learned potentials relaxed some other structures of this formula and put them higher, and DFT didn't calculate them, so one may still be lower."]}, "run_times": {"this_property": ["r²SCAN+SOC single point with band energies (3 atoms, 7×7×7 k-mesh, with a search for the band edges): 20 s on 4 vCPUs (AMD EPYC)."]}}